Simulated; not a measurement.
{"formula": "Ca2MgBi2", "space_group": "Ibam", "property": "orbital make-up of the electronic states", "method": {"name": "r²SCAN+rVV10, with Löwdin's projections of the states", "program": "our DFT code", "known_error": "In our tests on 61 crystals, our DFT code and VASP agreed within 0.05 eV on a centre and 1 point on a share nine times in ten, but another choice of orbitals often changes a share by 10 to 60% of itself, and typically moves a centre by 0.1 eV, or by 0.3 for an early metal's d and 0.7 for a metal's p."}, "notes": ["Our DFT code projects the states on free atoms' orbitals, made orthogonal by Löwdin's method, and our own script averages over energy, so counts and shares are approximate.", "A shell's centre is the mean energy of the middle 80% of its filled states, over all its element's atoms, and its marks are the means around their 10% and 90% points. Its count includes its share of the bonds, so a formally empty shell has one too.", "Energies are from the valence-band top, and states are counted down to −17 eV. A shell may have gaps between its marks, so its centre is a mean and needn't be a level. Weight in a distant band can pull a mark far out, and the centre too.", "The shares of the highest filled and the lowest empty state are means over any states that are degenerate with them. Those within 0.3 eV can differ, since a flatter band nearby can outweigh that state.", "The rest of the states lies in shells that aren't named, such as most elements' outer s, or in no orbital, as between the atoms. Most metals' empty p shells aren't projected on, so their neighbours' counts and shares take in part of that weight.", "The empty d shell of Ca is projected on for the shares, and not for the counts.", "The d shell of Ca is wide enough to take in part of the neighbours' states, so its weight in the filled states can be too high.", "These states are calculated without spin–orbit coupling, which would split Bi 6p, and could mix or swap the make-up of the band edges.", "The remaining notes are on the crystal's structure and ground state.", "The ground state's two gaps alone don't show whether spin–orbit coupling has inverted the bands.", "Without spin–orbit coupling, the gap in r²SCAN+rVV10 of a compound of Pb, Bi or Po can be far wider than the real one, as it is in PbTe and Bi₂Te₃.", "With spin–orbit coupling a gap in r²SCAN+rVV10 is usually too narrow, unless the bands are inverted, so it needn't be nearer the real one than the gap without."], "structure": {"cell": {"a": 7.472, "b": 12.992, "c": 6.551}, "sites": [["Ca", "8j", 0.1703, 0.3643, 0], ["Mg", "4a", 0, 0, 0.25], ["Bi", "8j", 0.2403, 0.1213, 0]], "relaxed_in": "r²SCAN+rVV10", "starting_structure": "a calculated one from the Alexandria database"}, "values": {"filled_shells": {"Bi 6s": {"electrons_per_atom": 1.8, "centre_eV": -10.36, "lower_mark_eV": -10.7, "upper_mark_eV": -9.2}, "Bi 6p": {"electrons_per_atom": 4.9, "centre_eV": -1.72, "lower_mark_eV": -3.4, "upper_mark_eV": -0.6}}, "shares_within_0.3_eV_of_the_valence_band_top_percent": {"Bi 6p": 83, "Ca 3d": 14, "the rest": 3}, "shares_within_0.3_eV_of_the_conduction_band_bottom_percent": {"Ca 3d": 68, "Bi 6p": 6, "Bi 6s": 1, "the rest": 25}, "shares_of_the_highest_filled_state_percent": {"Bi 6p": 87, "Ca 3d": 12, "the rest": 2}, "shares_of_the_lowest_empty_state_percent": {"Ca 3d": 75, "Bi 6p": 6, "the rest": 20}}, "ground_state": {"method": "r²SCAN+rVV10", "program": "our DFT code", "energy_above_hull_meV_per_atom": 51, "magnetic_order": "none"}, "notes_on_the_results": {"notes": ["The remaining notes are on the crystal's structure and ground state.", "The crystal lies 51 meV per atom above another structure of this formula, one from OQMD in space group Cmc2_1."]}, "run_times": {"this_property": ["Our DFT code, r²SCAN+rVV10 single point with density of states, 2 runs (10 atoms, 5×5×5 k-mesh, 10×10×10 k-mesh for the density of states): 34 to 58 s each on 16 vCPUs (Intel Xeon).", "Of these, the runs added for the analysis of the shells (methods run: r²SCAN+rVV10) used 9.1 vCPU-minutes.", "Of these, the runs added for the analysis of the band edges (methods run: r²SCAN+rVV10) used 15 vCPU-minutes.", "A calculation may also rest on runs that weren't added for it."]}}